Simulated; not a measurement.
{"formula": "Sr2MgNpO6", "space_group": "P2_1/c", "property": "Mössbauer parameters", "of": {"nucleus": "237Np"}, "method": {"name": "r²SCAN", "program": "dft", "known_error": "In our tests its isomer shifts missed 6 measured ones by 6 mm/s on average, of a range of 92."}, "notes": ["The parameters are for atoms at rest. They are calculated with harder PAW data than usual. Velocities are for the γ ray of 59.54 keV. They are calculated without the U, on the structure and in the magnetic order that r²SCAN+U gave. The coupling is eQVzz, for the ground level's tabulated quadrupole moment Q of +3886 mb (Stone, IAEA, INDC(NDS)-0833, 2021).", "The isomer shift is against NpAl₂, from the density at the nucleus by a straight line that is fitted to the measured shifts of 6 sites. So few sites, of which only one is in a metal, make the known error itself unsure. The one of Np(VI) was missed by 16 mm/s when it was left out of the fit. We haven't compared this nucleus's calculated couplings with measured ones.", "Spin–orbit coupling is left out, which can move the gradients at and beside Np. In our tests it moved some heavy elements' by next to nothing, and Bi's in Bi₂Se₃ by over half.", "The gradients are those of the magnetic state, whose order, uneven filling of the orbitals or slight distortion can give a site a gradient or an asymmetry that the structure's symmetry forbids.", "The remaining notes are on the crystal's structure and ground state.", "The ground state's moments on neptunium are the spins alone, without the orbital moments that spin–orbit coupling brings. The real moments on neptunium, and their order, may be quite different, or they may vanish.", "With spin–orbit coupling a gap in r²SCAN+U is usually too narrow, so it needn't be nearer the real one than the gap without.", "r²SCAN+U can choose the wrong magnetic order, or give one to a crystal that really has none."], "caution": "The crystal's structure or ground state is in some doubt; see the notes after the results.", "structure": {"cell": {"a": 5.771, "b": 5.79, "c": 9.976, "beta": 125.24}, "sites": [["Sr", "4e", 0.2426, 0.0305, 0.7489], ["Mg", "2a", 0, 0, 0], ["Np", "2d", 0.5, 0, 0.5], ["O", "4e", 0.1823, 0.2133, 0.4639], ["O", "4e", 0.2488, 0.7184, 0.4618], ["O", "4e", 0.3234, 0.016, 0.2524]], "relaxed_in": "r²SCAN+U (U = 1 eV on Np)", "starting_structure": "a calculated one from the Alexandria database"}, "values": {"sites": {"Np": {"isomer_shift_mm_per_s": -64, "quadrupole_coupling_mm_per_s": null}}}, "ground_state": {"method": "r²SCAN+U", "program": "dft", "energy_above_hull_meV_per_atom": 0, "magnetic_order": "antiferromagnetic", "kind_of_order_is_decided_in_this_method": false}, "notes_on_the_results": {"notes": ["At Np the calculation gives a quadrupole coupling eQVzz of ±10.18 mm/s, from Vzz = ±5.20 and η = 0.99, with Vzz in 10²¹ V/m².", "No quadrupole coupling is given as a value, since the f shell may be partly filled, and this calculation can't be relied on for which of its orbitals are filled.", "No hyperfine field is given, since at Np it usually comes mostly from the 5f electrons' orbital moment, which needs spin–orbit coupling.", "The remaining notes are on the crystal's structure and ground state.", "The magnetic order is undecided, since the lowest states are too close to rank with confidence.", "The gap depends on the order: in r²SCAN+U and on the same k-points, another state, with a net moment of 1.0 μB per formula unit, has a gap that is 0.05 eV narrower.", "The electrons with a U may settle in several states, and this is the lowest that a search found in this cell."]}, "run_times": {"this_property": ["r²SCAN single point, 2 runs (20 atoms, spin-polarised): 31 s (36 k-points) and 79 s (150 k-points) on 16 vCPUs (Intel Xeon).", "r²SCAN single point with electric field gradients (20 atoms, 150 k-points, spin-polarised, 800 eV cutoff): 2.1 min on 16 vCPUs (Intel Xeon).", "Together these used 63 vCPU-minutes."]}}